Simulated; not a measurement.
{"formula": "U2Cm3O10", "space_group": "Cm", "property": "band gap", "method": {"name": "HSE06, without phonons or spin–orbit coupling", "program": "dft", "known_error": "In our tests on four magnetic dioxides of actinides, HSE06 missed the measured gap by 0.3 eV on average."}, "notes": ["The least direct gap is taken within one spin.", "HSE06 with spin–orbit coupling isn't set up here for magnets.", "Spin–orbit coupling, which is left out, splits a partly filled f shell, and may change this gap markedly.", "Coordinates of k are in the reciprocal axes of the conventional cell.", "The remaining notes are on the crystal's structure and ground state.", "Nearly all the compounds of Cm from which the hull is built are copies of like elements' compounds, so a missing competing phase is likelier than usual.", "The ground state's moments on uranium are the spins alone, without the orbital moments that spin–orbit coupling brings. The real moments on uranium, and their order, may be quite different, or they may vanish.", "The ground state's two gaps alone don't show whether spin–orbit coupling has inverted the bands.", "r²SCAN+U can choose the wrong magnetic order, or give one to a crystal that really has none.", "With a U, an order of the f orbitals can distort a crystal far more than it really does."], "caution": "The crystal's structure or ground state is in some doubt; see the notes after the results.", "structure": {"cell": {"a": 11.938, "b": 5.44, "c": 8.465, "beta": 132.88}, "sites": [["U", "2a", 0, 0, 0], ["U", "2a", 0.3921, 0, 0.5904], ["Cm", "2a", 0.1946, 0, 0.7926], ["Cm", "2a", 0.5935, 0, 0.3911], ["Cm", "2a", 0.7958, 0, 0.1983], ["O", "4b", 0.0894, 0.2433, 0.9055], ["O", "4b", 0.1884, 0.2271, 0.2864], ["O", "4b", 0.3048, 0.2524, 0.6902], ["O", "4b", 0.4007, 0.2637, 0.0797], ["O", "4b", 0.488, 0.2409, 0.5047]], "relaxed_in": "r²SCAN+U (U = 1 eV on uranium)", "starting_structure": "a guess, made by putting other elements into another crystal's structure, with its cell estimated from like compounds, by learned potentials and a fit to DFT's volumes"}, "values": {"band_gap_eV": 2.19, "gap_type": "between opposite spins", "valence_top_at": "zone-boundary point k = (1, 0, −0.5)", "conduction_bottom_at": "zone-boundary point k = (1, 0, 0)", "least_direct_gap_eV": 2.32, "least_direct_gap_at": "zone-boundary point k = (1, 0, −0.5)", "band_gap_with_spin_orbit_eV": null, "sizes_of_the_largest_moments_within_atomic_spheres_μB": {"Cm": 6.49, "U": 0.87}}, "ground_state": {"method": "r²SCAN+U", "program": "dft", "energy_above_hull_meV_per_atom": 14, "band_gap_eV": 0.84, "band_gap_with_spin_orbit_eV": 0.49, "magnetic_order": "ferrimagnetic", "kind_of_order_is_decided_in_this_method": false}, "notes_on_the_results": {"notes": ["The valence top is in the majority spin, and the conduction bottom in the other.", "The remaining notes are on the crystal's structure and ground state.", "The crystal's relaxation began in space group C2/m with 15 atoms in the primitive cell, and didn't keep that symmetry.", "The crystal lies 14 meV per atom above another structure of this formula, one built by analogy with a form of La₃U₂O₁₀, in space group P1.", "The magnetic order is undecided, since the lowest states are too close to rank with confidence."]}, "run_times": {"this_property": ["HSE06 single point with band energies, 2 runs (15 atoms, 45 k-points, bands at 5 k-points, spin-polarised): 6.8 to 9.5 min each on 16 vCPUs (Intel Xeon).", "PBEsol+U single point, 2 runs (15 atoms, 18 k-points, spin-polarised): 41 to 83 s each on 4 vCPUs (Intel Xeon).", "PBEsol+U search for the lowest filling of the orbitals (15 atoms, 18 k-points, spin-polarised, light settings): 5.3 min on 4 vCPUs (Intel Xeon).", "Together these used 4.8 vCPU-hours."]}}